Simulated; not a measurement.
{"formula": "Ga2S3", "space_group": "Imm2", "property": "point defect", "of": {"defect": "Ga vacancy"}, "method": {"name": "HSE06 supercell at one k-point, with the atoms held where r²SCAN left them after a search in PBEsol, and corrected for its size", "program": "VASP 6.6.1, with our DFT code for the band gap and the permittivities, and pydefect 0.10.1 for the correction"}, "notes": ["Charges from +1 to −3 were calculated, in a supercell of 50 atoms whose images lie 11.1 Å apart. There, at one mean-value k-point, away from Γ, VASP relaxed 28 defect structures with PBEsol, and then, with r²SCAN, the best at each charge that the defect held. A relaxation stops, often at its first step in the second functional, once it is predicted to gain under 4 meV more in the first or 8 meV in the second, and that gain is counted. One that runs out of steps may have up to 50 meV left. The size correction (after Kumagai and Oba) uses a static permittivity of 7.8 to 11.1 by axis.", "Only the nearest neighbours are listed, so longer bonds may be left out.", "The remaining notes are on the crystal's structure and ground state.", "The gap in r²SCAN is typically 20 to 30% too narrow, by our tests."], "caution": "Some of these results are doubtful; see the notes after them.", "values": {"host_band_gap_eV": 2.58, "stable_charges": null, "transition_levels": [{"charges": "+1/0", "above_valence_band_eV": null, "below_conduction_band_eV": null}, {"charges": "0/-1", "above_valence_band_eV": null, "below_conduction_band_eV": null}, {"charges": "-1/-3", "above_valence_band_eV": 1.69, "below_conduction_band_eV": 0.89}]}, "structure": {"cell": {"a": 3.677, "b": 11.139, "c": 5.365}, "sites": [["Ga", "4d", 0, 0.1592, 0], ["S", "2a", 0, 0, 0.2434], ["S", "4d", 0, 0.3337, 0.236]], "relaxed_in": "r²SCAN", "starting_structure": "a calculated one from the Alexandria database"}, "ground_state": {"method": "r²SCAN", "program": "our DFT code", "energy_above_hull_meV_per_atom": 0, "magnetic_order": "none"}, "notes_on_the_results": {"notes": ["VASP then ran HSE06 on four of the defect's structures and on the perfect cell, with the atoms held. Those are the states that were stable in r²SCAN or might become so, and the hybrid hasn't tested any other charge. The valence-band top is the perfect cell's highest level, moved by r²SCAN's step from its k-point to the true top, and the gap of 2.6 eV is HSE06's by our DFT code.", "As the Fermi level rises through the gap, the defect's charge seems to go from +1 to 0, then −1, then −3. (+1/0) isn't settled: at a charge of 0, its hole might trap itself in so polar a crystal, and no distortion that would trap it was calculated. The charge of +1 may not be stable at all, since the state at a charge of 0 may lie lower. (0/−1) isn't settled: at a charge of 0, its hole might trap itself in so polar a crystal, and no distortion that would trap it was calculated. Whatever that state's energy, the charges +1 and −1 cross 0.14 eV above the valence-band top and 2.44 eV below the conduction-band bottom, so the acceptor level is at least that deep. (−1/−3) lies 1.69 eV above the valence-band top and 0.89 eV below the conduction-band bottom. It takes more than one electron at once (negative U), and there the charge −2 lies 0.26 eV higher.", "Counting from the valence-band top, the study from r²SCAN's energies, in the same gap, has (0/−1) not settled; (−1/−3) at 1.60 eV.", "At a charge of −3, one Ga atom nearby moves 1.3 Å towards the site, and then has 4 S at 2.18 to 2.39 Å. At a charge of −1, its 4 nearest S (at first 2.20 to 2.32 Å away) move by up to 0.1 Å outwards and 0.1 Å inwards, and two S have formed a bond of 2.09 Å. At a charge of +1, one S atom nearby moves 3.0 Å, into the empty site, and then has 2 S at 2.14 Å.", "At a charge of 0 and −1 at least one starting structure didn't settle, or rearranged the whole cell, and is left out. At a charge of −1 or above, the vacancy's holes can bond the anions around it in many ways. So further starting structures brought those anions together, or moved one towards the empty site. The most promising new structures, if any, were also relaxed in r²SCAN, and count where it finds them clearly lower. A still lower one isn't ruled out.", "HSE06 often makes so wide a gap too narrow, by a few tenths of an eV or, in the widest, by over 2 eV, so levels may lie further from one edge or both than is given, and one just inside the true gap may be missed.", "Another form of this crystal is 3 meV per atom lower, so this one may be unstable to a distortion that this supercell can't hold."], "on_the_method": {"known_error": "This sort of defect wasn't checked systematically, but donors' levels deeper than 0.1 eV were 0.3 eV from measured ones on average, and anion vacancies' 0.5 eV."}}, "run_times": {"this_property": ["Our DFT code, r²SCAN single point (5 atoms, 72 k-points): 5 s on 4 vCPUs (AMD EPYC).", "Our DFT code, HSE06 single point with band energies (5 atoms, 72 k-points, bands at 2 k-points): 21 s on 16 vCPUs (AMD EPYC).", "Our DFT code, r²SCAN single point with band energies (5 atoms, 243 k-points, bands at 4 k-points): 7 s on 4 vCPUs (AMD EPYC).", "Our DFT code, r²SCAN DFPT Γ-point phonons, permittivity and Born charges with their ground state (5 atoms, 128 k-points, further k-points of its own for the field's response): 19 s on 16 vCPUs (AMD EPYC).", "pydefect, finite-size charge corrections, 34 runs: 2 to 3 s each on 4 vCPUs, summing to 76 s.", "Its runs, timed or not, include those on the perfect crystal, and the semilocal search for the defect's structures."]}}